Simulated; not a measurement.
{"material": "amorphous Mg₀.₉Sm₀.₁O₁.₀₅ on Si₃Ge", "family": "amorphous insulators on silicon, germanium and other cubic channels", "design": {"channel": "Si3Ge", "host": "Mg", "guest": "Sm", "share": 0.1, "nitrogen": 0}, "what": "one periodic stack of amorphous Mg₀.₉Sm₀.₁O₁.₀₅ and Si₃Ge(001), with two interfaces", "formula": "Mg59Sm6Ge24O84Si64", "method": "A stack is periodic, with two abrupt interfaces on Si₃Ge(001), and has no native oxide, interlayer, hydrogen or fixed charge. The insulator has just enough extra anions to take the electrons of the faces' cut bonds. The channel is an unstrained, ordered cell of eight atoms, and not a random alloy. The insulator was melted and quenched between the faces by the learned potential PET-MAD, with every mass set to 25 u, under restraints that keep the channel whole, its back bonds free of anions, the anions apart and the film unpolarised. Then r²SCAN relaxed it for up to about eight steps at one k-point, with the channel's inner planes held, and lined up the two sides by the potentials at their atoms. The insulator's edges are medians over 6 cells of the glass alone, which PET-MAD quenched and r²SCAN relaxed. They are from PBE0 with 1/ε∞ of exact exchange, in one snapshot of PET-MAD's zero-point and 300 K vibrations. The channel's edges are HSE06's at r²SCAN's lattice, with the valence edge raised as spin–orbit coupling raises r²SCAN's. The code is our DFT code, but for the channel's lattice and spin–orbit shift and the glass's ε∞, which are VASP's.", "check_against_measurements": {"summary": "This method failed its check, against internal photoemission from one group on 12 channels and photoemission from seven groups on silicon. Between channels, a change in the insulator's conduction edge over the channel's valence edge was 0.68 eV off (root mean square), where 0.5 was allowed and predicting no change gives 0.70. A change of insulator was 0.69 eV off for electrons, against 0.64, and 0.87 for holes, against 0.92. Without silica, both were about twice as far off as predicting no change. Against internal photoemission, the conduction edges of insulators other than silica lay 0.5 eV too low on silicon, on average, and 0.5 eV too high on germanium. Barriers for holes were 0.7 eV too high on average, and Al₂O₃'s and HfO₂'s on silicon 0.9 to 2.3 eV too high. Nine of the alloy channels weren't compared, SiGe among them. The channel's gap, which the barrier for electrons subtracts, is unchecked, as are the density, the permittivity and the bonds.", "properties": {}}, "known_limit": "Where our DFT code holds a lanthanide's 4f shell in the core, it uses pslibrary's PAW files with an added f projector. That projector was set by agreement with VASP, so a repeat in VASP isn't wholly independent.", "caveats": ["The potential feels no long-range field, and it sets where the ions near the interface end up, and so the interface's dipole. Melting eight pairs again in r²SCAN moved their mean barriers by up to 0.7 eV, and the standard errors leave that out.", "A stack has a gap if r²SCAN gives it over 0.3 eV at its one k-point. The others are averaged in, and the mean is unsound if they are the majority.", "The learned potential treated Sm as Y. DFT has Sm with its 4f shell in the core, so the edges leave out any 4f levels.", "By our own rule, a cell is partly crystallised if its cations' strongest Bragg peak is over half a perfect crystal's. Glassy ones have 0.15 to 0.4 of it, and some lie between.", "The hybrid's gaps of these glasses can miss those of real films by about 2 eV either way. Silica's is 9.9 eV against a measured 8.9 (Afanas'ev and Stesmans, 2000)."], "against_photoemission": "This very pair wasn't compared. In the check's MgO on Si, the insulator's conduction edge over the channel's valence edge is 0.80 eV below one group's measured value, and the barrier for holes is 0.31 eV above what follows from that group's gap of the insulator. This design may miss by another amount.", "this_stack": {"electron_barrier_ev": 1.728, "hole_barrier_ev": 3.007, "r2scan_gap_at_one_k_point_ev": 1.049}, "mean_of_all_stacks": {"electron_barrier_ev": 1.698, "hole_barrier_ev": 3.036, "percent_with_a_gap": 100.0}, "partly_crystallised": false, "strongest_bragg_peak_of_the_cations": 0.272, "mean_atom_of_the_channel_faces": {"bonds_to_insulator_anions": 2.125, "bonds_to_insulator_cations": 0.125, "bonds_along_the_face": 0.0, "share_with_under_four_bonds": 0.0}, "largest_force_left_ev_angstrom": 0.08, "quench_ps": 13.8, "structure_from_learned_potential": {"lattice_angstrom": [[10.99, 0.0, 0.0], [0.0, 10.99, 0.0], [0.0, 0.0, 30.431]], "sites_fractional": [["Si", 0.9921, 0.971, 0.4524], ["Si", 0.2807, 0.2831, 0.4549], ["Si", 0.9954, 0.5266, 0.4599], ["Si", 0.2897, 0.7772, 0.4577], ["Si", 0.5092, 0.0048, 0.4579], ["Si", 0.7439, 0.2105, 0.4542], ["Si", 0.5013, 0.4851, 0.4466], ["Si", 0.7708, 0.7815, 0.4542], ["Ge", 0.1267, 0.3918, 0.4138], ["Si", 0.3813, 0.1295, 0.4119], ["Ge", 0.1313, 0.8605, 0.4087], ["Si", 0.3848, 0.6322, 0.4093], ["Ge", 0.6381, 0.3621, 0.4077], ["Si", 0.8949, 0.1262, 0.4084], ["Ge", 0.6218, 0.8761, 0.4085], ["Si", 0.8742, 0.6333, 0.4092], ["Si", 0.0088, 0.2587, 0.3638], ["Ge", 0.2528, 0.0032, 0.3641], ["Si", 0.0004, 0.7465, 0.3614], ["Ge", 0.2535, 0.5066, 0.3632], ["Si", 0.5006, 0.2471, 0.362], ["Ge", 0.7553, 0.0032, 0.3626], ["Si", 0.503, 0.7516, 0.3616], ["Ge", 0.7541, 0.5029, 0.3625], ["Si", 0.1236, 0.1264, 0.316], ["Si", 0.3764, 0.3736, 0.316], ["Si", 0.1236, 0.6264, 0.316], ["Si", 0.3764, 0.8736, 0.316], ["Si", 0.6236, 0.1264, 0.316], ["Si", 0.8764, 0.3736, 0.316], ["Si", 0.6236, 0.6264, 0.316], ["Si", 0.8764, 0.8736, 0.316], ["Si", 0.9986, 0.0014, 0.2719], ["Si", 0.2514, 0.2486, 0.2719], ["Si", 0.9986, 0.5014, 0.2719], ["Si", 0.2514, 0.7486, 0.2719], ["Si", 0.4986, 0.0014, 0.2719], ["Si", 0.7514, 0.2486, 0.2719], ["Si", 0.4986, 0.5014, 0.2719], ["Si", 0.7514, 0.7486, 0.2719], ["Ge", 0.1236, 0.3736, 0.2267], ["Si", 0.3764, 0.1264, 0.2267], ["Ge", 0.1236, 0.8736, 0.2267], ["Si", 0.3764, 0.6264, 0.2267], ["Ge", 0.6236, 0.3736, 0.2267], ["Si", 0.8764, 0.1264, 0.2267], ["Ge", 0.6236, 0.8736, 0.2267], ["Si", 0.8764, 0.6264, 0.2267], ["Si", 0.9986, 0.2486, 0.1806], ["Ge", 0.2514, 0.0014, 0.1806], ["Si", 0.9986, 0.7486, 0.1806], ["Ge", 0.2514, 0.5014, 0.1806], ["Si", 0.4986, 0.2486, 0.1806], ["Ge", 0.7514, 0.0014, 0.1806], ["Si", 0.4986, 0.7486, 0.1806], ["Ge", 0.7514, 0.5014, 0.1806], ["Si", 0.1236, 0.1264, 0.1354], ["Si", 0.3764, 0.3736, 0.1354], ["Si", 0.1236, 0.6264, 0.1354], ["Si", 0.3764, 0.8736, 0.1354], ["Si", 0.6236, 0.1264, 0.1354], ["Si", 0.8764, 0.3736, 0.1354], ["Si", 0.6236, 0.6264, 0.1354], ["Si", 0.8764, 0.8736, 0.1354], ["Si", 0.0025, 0.9968, 0.0908], ["Si", 0.2526, 0.2504, 0.0894], ["Si", 0.9981, 0.5064, 0.0899], ["Si", 0.2463, 0.7499, 0.0913], ["Si", 0.4992, 0.0009, 0.0929], ["Si", 0.7516, 0.2458, 0.0926], ["Si", 0.4969, 0.4998, 0.0906], ["Si", 0.7538, 0.7461, 0.0905], ["Ge", 0.1267, 0.381, 0.044], ["Si", 0.3811, 0.1224, 0.0463], ["Ge", 0.1174, 0.8655, 0.0431], ["Si", 0.3646, 0.6209, 0.0467], ["Ge", 0.6157, 0.3604, 0.0479], ["Si", 0.8757, 0.1206, 0.048], ["Ge", 0.6149, 0.8669, 0.0483], ["Si", 0.8904, 0.6425, 0.042], ["Si", 0.9827, 0.2635, 0.0062], ["Ge", 0.2747, 0.9838, 0.9986], ["Si", 0.0311, 0.753, 0.9772], ["Ge", 0.232, 0.5244, 0.9901], ["Si", 0.5196, 0.2138, 0.9995], ["Ge", 0.7344, 0.0022, 0.0025], ["Si", 0.4677, 0.7603, 0.0047], ["Ge", 0.7668, 0.4807, 0.01], ["O", 0.2789, 0.0481, 0.6659], ["O", 0.6867, 0.9723, 0.8573], ["O", 0.2975, 0.7713, 0.7991], ["Mg", 0.1858, 0.1305, 0.6133], ["O", 0.5451, 0.666, 0.6588], ["O", 0.3951, 0.3821, 0.4645], ["O", 0.2625, 0.7151, 0.6193], ["Mg", 0.7764, 0.0717, 0.9017], ["O", 0.0582, 0.1942, 0.5647], ["Mg", 0.4595, 0.77, 0.7616], ["O", 0.8653, 0.3743, 0.5787], ["Mg", 0.1065, 0.7188, 0.8188], ["O", 0.9311, 0.7065, 0.9398], ["O", 0.6434, 0.1001, 0.4567], ["Mg", 0.7048, 0.9952, 0.6165], ["Mg", 0.9355, 0.0734, 0.5906], ["O", 0.7271, 0.4605, 0.8124], ["Mg", 0.276, 0.9077, 0.8361], ["Mg", 0.2279, 0.3674, 0.5649], ["O", 0.7295, 0.7502, 0.504], ["O", 0.9621, 0.0588, 0.8888], ["Mg", 0.8707, 0.3592, 0.9279], ["Mg", 0.0451, 0.0657, 0.7857], ["Mg", 0.7665, 0.9981, 0.7173], ["Mg", 0.338, 0.6402, 0.5624], ["O", 0.5405, 0.2544, 0.5628], ["O", 0.6208, 0.0939, 0.6969], ["O", 0.9875, 0.708, 0.6721], ["Mg", 0.6239, 0.3536, 0.9276], ["Mg", 0.5029, 0.6034, 0.9129], ["Mg", 0.7323, 0.4325, 0.7477], ["O", 0.0188, 0.2175, 0.958], ["Mg", 0.3746, 0.3458, 0.9041], ["O", 0.8643, 0.0117, 0.7744], ["Mg", 0.4088, 0.4834, 0.7466], ["O", 0.6299, 0.2029, 0.8026], ["O", 0.7294, 0.4959, 0.9521], ["O", 0.7871, 0.2039, 0.5071], ["O", 0.1283, 0.9276, 0.7389], ["Mg", 0.5786, 0.4909, 0.6782], ["O", 0.0311, 0.6333, 0.4946], ["Mg", 0.9347, 0.287, 0.5282], ["Mg", 0.2429, 0.901, 0.6193], ["Sm", 0.7344, 0.7129, 0.9462], ["O", 0.3845, 0.1753, 0.7435], ["O", 0.4202, 0.9769, 0.8639], ["O", 0.3765, 0.468, 0.5644], ["Mg", 0.7221, 0.0188, 0.5122], ["O", 0.4661, 0.5194, 0.8073], ["Mg", 0.8134, 0.7782, 0.5658], ["O", 0.5301, 0.0006, 0.5141], ["O", 0.9628, 0.236, 0.8065], ["O", 0.2437, 0.3937, 0.7492], ["O", 0.9414, 0.4269, 0.6668], ["O", 0.9296, 0.7954, 0.818], ["Mg", 0.7476, 0.8703, 0.8023], ["O", 0.0971, 0.4828, 0.5856], ["O", 0.7686, 0.6019, 0.5751], ["O", 0.7507, 0.5542, 0.6972], ["Mg", 0.0294, 0.2216, 0.8673], ["Mg", 0.7038, 0.7235, 0.6847], ["Mg", 0.406, 0.8767, 0.5318], ["Mg", 0.5599, 0.2119, 0.7437], ["O", 0.2473, 0.0499, 0.9453], ["Mg", 0.2793, 0.0275, 0.7346], ["O", 0.5451, 0.6794, 0.9704], ["O", 0.6491, 0.6918, 0.8866], ["Mg", 0.1737, 0.0918, 0.5262], ["Mg", 0.342, 0.6254, 0.8337], ["Mg", 0.563, 0.3666, 0.8288], ["O", 0.1743, 0.552, 0.834], ["Mg", 0.0784, 0.7866, 0.5228], ["O", 0.9157, 0.9711, 0.6849], ["O", 0.2468, 0.2483, 0.5061], ["O", 0.9909, 0.7473, 0.5779], ["O", 0.3143, 0.2514, 0.609], ["Mg", 0.45, 0.1007, 0.5741], ["Sm", 0.9875, 0.296, 0.7224], ["O", 0.933, 0.4287, 0.4926], ["O", 0.3686, 0.8504, 0.9786], ["O", 0.7734, 0.9327, 0.9509], ["Mg", 0.0898, 0.6431, 0.6194], ["O", 0.5229, 0.971, 0.6161], ["Mg", 0.5481, 0.0921, 0.8429], ["Mg", 0.0687, 0.0572, 0.9412], ["O", 0.6204, 0.1119, 0.9859], ["O", 0.7877, 0.1527, 0.6195], ["O", 0.7496, 0.8243, 0.7348], ["O", 0.391, 0.7151, 0.8873], ["O", 0.4914, 0.7339, 0.5583], ["O", 0.2701, 0.4742, 0.9363], ["O", 0.8848, 0.3722, 0.9937], ["Mg", 0.6268, 0.6066, 0.8262], ["Sm", 0.2822, 0.2738, 0.6876], ["Mg", 0.7998, 0.172, 0.7899], ["O", 0.0914, 0.2275, 0.6592], ["O", 0.5627, 0.39, 0.7325], ["O", 0.1976, 0.0687, 0.8253], ["Mg", 0.4679, 0.0032, 0.6785], ["O", 0.5214, 0.4433, 0.8895], ["O", 0.0651, 0.9727, 0.4999], ["O", 0.1482, 0.821, 0.8718], ["O", 0.7943, 0.2595, 0.7295], ["O", 0.5884, 0.7722, 0.8053], ["O", 0.2057, 0.279, 0.8768], ["O", 0.3957, 0.4417, 0.6672], ["Mg", 0.0097, 0.3443, 0.617], ["Mg", 0.0804, 0.0424, 0.6847], ["Mg", 0.1333, 0.5169, 0.7713], ["Mg", 0.5391, 0.8369, 0.8643], ["O", 0.0876, 0.6791, 0.7549], ["Mg", 0.6282, 0.6306, 0.5344], ["O", 0.7483, 0.2435, 0.9103], ["O", 0.3587, 0.6446, 0.7267], ["Sm", 0.9606, 0.8599, 0.8844], ["O", 0.8623, 0.9009, 0.466], ["Sm", 0.9554, 0.8259, 0.7393], ["Mg", 0.9002, 0.4151, 0.8211], ["O", 0.0756, 0.9786, 0.6197], ["O", 0.3834, 0.8925, 0.4661], ["Mg", 0.9349, 0.5384, 0.5496], ["Mg", 0.2577, 0.7818, 0.9223], ["O", 0.7427, 0.8219, 0.6301], ["O", 0.2934, 0.0019, 0.565], ["O", 0.645, 0.3735, 0.6347], ["O", 0.5615, 0.5118, 0.4947], ["Mg", 0.9345, 0.5655, 0.7054], ["Mg", 0.1427, 0.4504, 0.8859], ["Mg", 0.4589, 0.3628, 0.6115], ["Mg", 0.5628, 0.7883, 0.6134], ["Mg", 0.7166, 0.2338, 0.6707], ["O", 0.9607, 0.4636, 0.7606], ["Sm", 0.2708, 0.2459, 0.8007], ["Mg", 0.4739, 0.3745, 0.5235], ["O", 0.0609, 0.8833, 0.9531], ["O", 0.3971, 0.898, 0.7241], ["O", 0.1368, 0.1635, 0.7404], ["Mg", 0.3073, 0.1101, 0.8836], ["O", 0.4256, 0.2312, 0.8522], ["O", 0.1551, 0.6672, 0.9688], ["O", 0.4739, 0.2802, 0.9556], ["Mg", 0.7123, 0.2775, 0.58], ["Mg", 0.7919, 0.4864, 0.6274], ["O", 0.2594, 0.7481, 0.5112], ["Mg", 0.2363, 0.7737, 0.7382], ["O", 0.9745, 0.3973, 0.8801], ["Mg", 0.9411, 0.8487, 0.6366], ["Mg", 0.3713, 0.6259, 0.664], ["O", 0.8114, 0.9637, 0.563]]}, "structure_after_r2scan": {"lattice_angstrom": [[10.99, 0.0, 0.0], [0.0, 10.99, 0.0], [0.0, 0.0, 30.431]], "sites_fractional": [["Si", 0.9898, 0.9698, 0.4491], ["Si", 0.2748, 0.2838, 0.4514], ["Si", 0.9916, 0.5268, 0.4564], ["Si", 0.2843, 0.7794, 0.455], ["Si", 0.5003, 0.0064, 0.4551], ["Si", 0.7351, 0.2128, 0.4515], ["Si", 0.4964, 0.4857, 0.444], ["Si", 0.7683, 0.7786, 0.4509], ["Ge", 0.1231, 0.3932, 0.4117], ["Si", 0.3757, 0.1308, 0.4098], ["Ge", 0.1295, 0.8614, 0.4062], ["Si", 0.3825, 0.6346, 0.4081], ["Ge", 0.6341, 0.3642, 0.4058], ["Si", 0.8908, 0.1281, 0.4081], ["Ge", 0.6185, 0.8777, 0.4079], ["Si", 0.8697, 0.6308, 0.4069], ["Si", 0.0063, 0.2577, 0.3629], ["Ge", 0.2524, 0.0027, 0.3624], ["Si", 0.9983, 0.7451, 0.3603], ["Ge", 0.254, 0.5072, 0.362], ["Si", 0.4987, 0.2467, 0.3609], ["Ge", 0.7544, 0.0031, 0.3622], ["Si", 0.5027, 0.7523, 0.3605], ["Ge", 0.7523, 0.5014, 0.3606], ["Si", 0.1236, 0.1264, 0.316], ["Si", 0.3764, 0.3736, 0.316], ["Si", 0.1236, 0.6264, 0.316], ["Si", 0.3764, 0.8736, 0.316], ["Si", 0.6236, 0.1264, 0.316], ["Si", 0.8764, 0.3736, 0.316], ["Si", 0.6236, 0.6264, 0.316], ["Si", 0.8764, 0.8736, 0.316], ["Si", 0.9986, 0.0014, 0.2719], ["Si", 0.2514, 0.2486, 0.2719], ["Si", 0.9986, 0.5014, 0.2719], ["Si", 0.2514, 0.7486, 0.2719], ["Si", 0.4986, 0.0014, 0.2719], ["Si", 0.7514, 0.2486, 0.2719], ["Si", 0.4986, 0.5014, 0.2719], ["Si", 0.7514, 0.7486, 0.2719], ["Ge", 0.1236, 0.3736, 0.2267], ["Si", 0.3764, 0.1264, 0.2267], ["Ge", 0.1236, 0.8736, 0.2267], ["Si", 0.3764, 0.6264, 0.2267], ["Ge", 0.6236, 0.3736, 0.2267], ["Si", 0.8764, 0.1264, 0.2267], ["Ge", 0.6236, 0.8736, 0.2267], ["Si", 0.8764, 0.6264, 0.2267], ["Si", 0.9986, 0.2486, 0.1806], ["Ge", 0.2514, 0.0014, 0.1806], ["Si", 0.9986, 0.7486, 0.1806], ["Ge", 0.2514, 0.5014, 0.1806], ["Si", 0.4986, 0.2486, 0.1806], ["Ge", 0.7514, 0.0014, 0.1806], ["Si", 0.4986, 0.7486, 0.1806], ["Ge", 0.7514, 0.5014, 0.1806], ["Si", 0.1236, 0.1264, 0.1354], ["Si", 0.3764, 0.3736, 0.1354], ["Si", 0.1236, 0.6264, 0.1354], ["Si", 0.3764, 0.8736, 0.1354], ["Si", 0.6236, 0.1264, 0.1354], ["Si", 0.8764, 0.3736, 0.1354], ["Si", 0.6236, 0.6264, 0.1354], ["Si", 0.8764, 0.8736, 0.1354], ["Si", 0.9997, 0.9995, 0.0904], ["Si", 0.2507, 0.252, 0.0893], ["Si", 0.9983, 0.5056, 0.0897], ["Si", 0.2417, 0.7535, 0.0916], ["Si", 0.4986, 0.0006, 0.0922], ["Si", 0.7492, 0.2479, 0.0923], ["Si", 0.4955, 0.5003, 0.0904], ["Si", 0.7521, 0.7473, 0.0898], ["Ge", 0.1233, 0.3789, 0.043], ["Si", 0.3781, 0.1233, 0.0463], ["Ge", 0.1133, 0.8699, 0.0419], ["Si", 0.3585, 0.6214, 0.0483], ["Ge", 0.6138, 0.3622, 0.0467], ["Si", 0.8731, 0.1245, 0.047], ["Ge", 0.6126, 0.8667, 0.0461], ["Si", 0.8881, 0.6409, 0.0417], ["Si", 0.9784, 0.2659, 0.0033], ["Ge", 0.2698, 0.9867, 0.998], ["Si", 0.02, 0.75, 0.9786], ["Ge", 0.226, 0.5272, 0.9907], ["Si", 0.5149, 0.2159, 0.9997], ["Ge", 0.7298, 0.0092, 0.0017], ["Si", 0.4559, 0.7601, 0.0053], ["Ge", 0.7655, 0.481, 0.0095], ["O", 0.2669, 0.0528, 0.6626], ["O", 0.6764, 0.9812, 0.856], ["O", 0.2829, 0.7757, 0.7972], ["Mg", 0.1719, 0.1345, 0.6105], ["O", 0.531, 0.6741, 0.6551], ["O", 0.3896, 0.3823, 0.4602], ["O", 0.2493, 0.721, 0.6159], ["Mg", 0.7652, 0.083, 0.9014], ["O", 0.0455, 0.1979, 0.5614], ["Mg", 0.4466, 0.7781, 0.7603], ["O", 0.8535, 0.3828, 0.5753], ["Mg", 0.0917, 0.7234, 0.8167], ["O", 0.9185, 0.7037, 0.9413], ["O", 0.6361, 0.1016, 0.4541], ["Mg", 0.6917, 0.0032, 0.617], ["Mg", 0.9211, 0.0798, 0.5895], ["O", 0.7116, 0.4666, 0.8118], ["Mg", 0.2625, 0.9101, 0.8355], ["Mg", 0.2163, 0.372, 0.5617], ["O", 0.7243, 0.7471, 0.5002], ["O", 0.9501, 0.0643, 0.8887], ["Mg", 0.849, 0.3834, 0.9248], ["Mg", 0.0298, 0.0765, 0.7868], ["Mg", 0.7517, 0.0126, 0.716], ["Mg", 0.3273, 0.6458, 0.5595], ["O", 0.5309, 0.2581, 0.5598], ["O", 0.6047, 0.1026, 0.6926], ["O", 0.9731, 0.7115, 0.6683], ["Mg", 0.6093, 0.3598, 0.929], ["Mg", 0.4805, 0.6093, 0.9126], ["Mg", 0.7134, 0.441, 0.7469], ["O", 0.0217, 0.2142, 0.957], ["Mg", 0.3628, 0.3489, 0.9054], ["O", 0.8521, 0.0224, 0.7726], ["Mg", 0.3945, 0.4926, 0.7468], ["O", 0.6135, 0.2087, 0.8013], ["O", 0.719, 0.5002, 0.9521], ["O", 0.7717, 0.2148, 0.5049], ["O", 0.1166, 0.9294, 0.7333], ["Mg", 0.5628, 0.4996, 0.6757], ["O", 0.0277, 0.6352, 0.4902], ["Mg", 0.9221, 0.292, 0.5259], ["Mg", 0.2278, 0.9057, 0.617], ["Sm", 0.7168, 0.7229, 0.9499], ["O", 0.3726, 0.1803, 0.7418], ["O", 0.4081, 0.9816, 0.8619], ["O", 0.3642, 0.4727, 0.5592], ["Mg", 0.6922, 0.0461, 0.5163], ["O", 0.4492, 0.5228, 0.8077], ["Mg", 0.7999, 0.7853, 0.5625], ["O", 0.5139, 0.009, 0.5109], ["O", 0.9485, 0.2436, 0.8076], ["O", 0.2278, 0.4036, 0.7463], ["O", 0.9251, 0.435, 0.6633], ["O", 0.9095, 0.7963, 0.815], ["Mg", 0.7288, 0.8775, 0.8004], ["O", 0.0861, 0.4868, 0.5826], ["O", 0.7549, 0.6083, 0.5724], ["O", 0.7343, 0.5641, 0.6965], ["Mg", 0.0126, 0.2308, 0.8705], ["Mg", 0.6857, 0.7333, 0.6827], ["Mg", 0.3931, 0.8852, 0.53], ["Mg", 0.5475, 0.2193, 0.7419], ["O", 0.2404, 0.0447, 0.9435], ["Mg", 0.265, 0.0329, 0.7334], ["O", 0.523, 0.6733, 0.9702], ["O", 0.6314, 0.7, 0.8875], ["Mg", 0.1622, 0.0969, 0.5235], ["Mg", 0.3247, 0.6319, 0.833], ["Mg", 0.5494, 0.3701, 0.8305], ["O", 0.1588, 0.5549, 0.8326], ["Mg", 0.0674, 0.789, 0.5191], ["O", 0.8961, 0.9833, 0.6803], ["O", 0.2395, 0.2503, 0.5025], ["O", 0.9774, 0.7487, 0.5733], ["O", 0.3062, 0.2518, 0.6033], ["Mg", 0.4273, 0.1136, 0.5756], ["Sm", 0.9699, 0.2985, 0.72], ["O", 0.9272, 0.4305, 0.4891], ["O", 0.36, 0.8519, 0.9789], ["O", 0.7705, 0.9435, 0.9494], ["Mg", 0.076, 0.648, 0.6162], ["O", 0.5094, 0.9776, 0.6136], ["Mg", 0.5356, 0.0985, 0.8429], ["Mg", 0.0604, 0.0515, 0.9406], ["O", 0.6169, 0.1178, 0.9829], ["O", 0.7729, 0.1631, 0.6165], ["O", 0.7241, 0.8401, 0.7321], ["O", 0.3703, 0.723, 0.8866], ["O", 0.4807, 0.7406, 0.5546], ["O", 0.2614, 0.4781, 0.9363], ["O", 0.8831, 0.3755, 0.9893], ["Mg", 0.6103, 0.6113, 0.8273], ["Sm", 0.2716, 0.2809, 0.685], ["Mg", 0.7844, 0.1791, 0.7909], ["O", 0.0778, 0.2322, 0.6549], ["O", 0.5443, 0.3981, 0.7296], ["O", 0.1857, 0.0708, 0.8234], ["Mg", 0.4533, 0.0075, 0.6764], ["O", 0.5086, 0.4494, 0.89], ["O", 0.0605, 0.9749, 0.4967], ["O", 0.1301, 0.8251, 0.8689], ["O", 0.771, 0.2645, 0.7284], ["O", 0.5732, 0.7761, 0.8051], ["O", 0.1918, 0.2846, 0.877], ["O", 0.3821, 0.452, 0.6613], ["Mg", 0.9959, 0.3514, 0.614], ["Mg", 0.0665, 0.0459, 0.6822], ["Mg", 0.1151, 0.5208, 0.7703], ["Mg", 0.5242, 0.8425, 0.864], ["O", 0.0758, 0.6818, 0.7527], ["Mg", 0.6168, 0.6346, 0.5314], ["O", 0.7364, 0.2571, 0.9064], ["O", 0.3504, 0.6518, 0.7243], ["Sm", 0.9359, 0.8599, 0.884], ["O", 0.8707, 0.8857, 0.4607], ["Sm", 0.9383, 0.8312, 0.7374], ["Mg", 0.886, 0.422, 0.8203], ["O", 0.0611, 0.9813, 0.6168], ["O", 0.3775, 0.8948, 0.4628], ["Mg", 0.9225, 0.545, 0.5463], ["Mg", 0.2344, 0.7897, 0.9222], ["O", 0.7299, 0.8276, 0.627], ["O", 0.2789, 0.0065, 0.5625], ["O", 0.6316, 0.3841, 0.6316], ["O", 0.5549, 0.5113, 0.4922], ["Mg", 0.9185, 0.5709, 0.703], ["Mg", 0.131, 0.4573, 0.8862], ["Mg", 0.4468, 0.373, 0.6074], ["Mg", 0.5508, 0.7958, 0.61], ["Mg", 0.6993, 0.2436, 0.6678], ["O", 0.9422, 0.4703, 0.7591], ["Sm", 0.2567, 0.2555, 0.8006], ["Mg", 0.4626, 0.3755, 0.5202], ["O", 0.059, 0.8758, 0.9512], ["O", 0.3846, 0.9051, 0.7227], ["O", 0.1224, 0.1654, 0.7387], ["Mg", 0.2957, 0.1135, 0.8833], ["O", 0.4155, 0.236, 0.8541], ["O", 0.1437, 0.6632, 0.9695], ["O", 0.4625, 0.2821, 0.9565], ["Mg", 0.6999, 0.2896, 0.5778], ["Mg", 0.7792, 0.4961, 0.6245], ["O", 0.2506, 0.7526, 0.508], ["Mg", 0.2238, 0.7775, 0.7361], ["O", 0.9619, 0.409, 0.8792], ["Mg", 0.9253, 0.8537, 0.6339], ["Mg", 0.3582, 0.634, 0.6615], ["O", 0.7941, 0.9726, 0.5605]]}, "definitions": "The barrier for holes is the channel's valence edge less the insulator's, and that for electrons is the insulator's conduction edge less the channel's. By our own rule, the glass's valence edge passes over one filled level for every 20 anions, which in oxides usually puts it 0.2 to 0.7 eV under the highest, and with nitrogen can put it further. Its conduction edge passes over up to as many empty levels that are spread over fewer than ten atoms.", "run_times": ["r²SCAN and HSE06 on the channel's crystal in our DFT code (8 atoms): 120 s on 16 vCPUs (Intel Xeon).", "melt, quench and vibrations of the glass with PET-MAD, 6 runs (125 atoms): 2,139 to 2,365 s each on 4 vCPUs (AMD EPYC).", "r²SCAN relaxation of the glass in our DFT code, 6 runs (125 atoms): 99 to 243 s each on 16 vCPUs (AMD EPYC).", "levels of the glass in our DFT code, once with HSE06 and twice with dielectric-dependent PBE0, 6 runs (125 atoms): 297 to 491 s each on 16 vCPUs (AMD EPYC, Intel Xeon).", "melt and quench of the insulator on the channel with PET-MAD, 10 runs (237 atoms): 718 to 1,491 s each on 16 vCPUs (AMD EPYC, Intel Xeon).", "r²SCAN relaxation of the stack in our DFT code, 10 runs (237 atoms): 140 to 295 s each on 16 vCPUs (AMD EPYC)."]}